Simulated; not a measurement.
{"formula": "Ta2WRh9", "space_group": "P4/mmm", "property": "orbital make-up of the electronic states", "method": {"name": "r²SCAN, with Löwdin's projections of the states", "program": "our DFT code", "known_error": "In our tests on 61 crystals, our DFT code and VASP agreed within 0.05 eV on a centre and 1 point on a share nine times in ten, but another choice of orbitals often changes a share by 10 to 60% of itself, and typically moves a centre by 0.1 eV, or by 0.3 for an early metal's d and 0.7 for a metal's p."}, "notes": ["Our DFT code projects the states on free atoms' orbitals, made orthogonal by Löwdin's method, and our own script averages over energy, so counts and shares are approximate.", "A shell's centre is the mean energy of the middle 80% of its filled states, over all its element's atoms, and its marks are the means around their 10% and 90% points. Its count includes its share of the bonds, so a formally empty shell has one too.", "Energies are from the Fermi level, and states are counted down to −12 eV, or −17 for Ta 5d and W 5d. A shell may have gaps between its marks, so its centre is a mean and needn't be a level. Weight in a distant band can pull a mark far out, and the centre too.", "Densities of states are of both spins, and are converged to about 5%, except beside narrow peaks and in dips. Those at the Fermi level are averaged over about 0.1 eV, so beside a steep edge they take in its tail.", "The rest of the states lies in shells that aren't named, such as most elements' outer s, or in no orbital, as between the atoms. Most metals' empty p shells aren't projected on, so their neighbours' counts and shares take in part of that weight.", "These states are calculated without spin–orbit coupling, which would split Ta 5d and W 5d."], "structure": {"cell": {"a": 3.853, "c": 11.568}, "sites": [["Ta", "2g", 0, 0, 0.3345], ["W", "1a", 0, 0, 0], ["Rh", "1c", 0.5, 0.5, 0], ["Rh", "2e", 0, 0.5, 0.5], ["Rh", "2h", 0.5, 0.5, 0.3316], ["Rh", "4i", 0, 0.5, 0.1625]], "relaxed_in": "r²SCAN", "starting_structure": "a calculated one from the Alexandria database"}, "values": {"filled_shells": {"Ta 5d": {"electrons_per_atom": 3.7, "centre_eV": -3.49, "lower_mark_eV": -5.7, "upper_mark_eV": -1.1}, "W 5d": {"electrons_per_atom": 4.7, "centre_eV": -3.75, "lower_mark_eV": -5.9, "upper_mark_eV": -1.2}, "Rh 4d": {"electrons_per_atom": 8.2, "centre_eV": -3.25, "lower_mark_eV": -5.5, "upper_mark_eV": -1.1}}, "states_at_the_fermi_level_per_eV_per_atom": 0.48, "mean_states_per_eV_per_atom_in_ranges_from_the_fermi_level": {"−1.5 to 0 eV": 0.86, "−0.3 to 0 eV": 0.45, "0 to 0.3 eV": 0.64, "0 to 1.5 eV": 0.77}, "shares_at_the_fermi_level_percent": {"Rh 4d": 82, "Ta 5d": 5, "W 5d": 4, "the rest": 8}, "states_at_the_fermi_level_per_eV_per_atom_of_its_element": {"Ta 5d": 0.15, "W 5d": 0.25, "Rh 4d": 0.52}}, "ground_state": {"method": "r²SCAN", "program": "our DFT code", "energy_above_hull_meV_per_atom": 7, "magnetic_order": "none"}, "notes_on_the_results": {"notes": ["Within 1.5 eV of the Fermi level the density of states, per eV and atom and averaged over about 0.1 eV, is highest (1.40) at the lower end of that range. Within 1.5 eV of the Fermi level it is lowest (0.44) at −0.10 eV."]}, "run_times": {"this_property": ["Our DFT code, r²SCAN single point with density of states (12 atoms, 243 k-points, 1,734-point k-mesh for the density of states): 11 s on 16 vCPUs (AMD EPYC)."]}}